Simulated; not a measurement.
{"formula": "Cs2KCu2Br6", "space_group": "C2/m", "property": "magnetic ground state among collinear orders", "method": {"name": "r²SCAN+U+rVV10 (U = 3 eV on Cu)", "program": "dft", "known_error": "It can choose the wrong order, or give one to a crystal that really has none, and on three antiferromagnets of divalent Cu in our tests, r²SCAN with a U made the strongest coupling 1.3 to 1.9 times the measured one. Its competing phases and elements may have used any of our builds. Put on one zero, their energies agreed within 0.13 meV per atom in nine of ten, but about one magnetic run in fifty ended in another state."}, "notes": ["The moments are spins alone, and a site's is that within a sphere whose radius is about 0.4 of its atom's shortest bond.", "A label such as Br2 counts that element's sites, in the structure's order."], "caution": "Some of these results are doubtful; see the notes after them.", "structure": {"cell": {"a": 13.702, "b": 7.466, "c": 8.645, "beta": 117.47}, "sites": [["Cs", "4i", 0.2196, 0, 0.7221], ["K", "2a", 0, 0, 0], ["Cu", "4i", 0.4514, 0, 0.3068], ["Br", "4i", 0.2604, 0, 0.1737], ["Br", "8j", 0.0583, 0.2496, 0.3296]], "relaxed_in": "r²SCAN+U+rVV10 (U = 3 eV on Cu)", "starting_structure": "a calculated one from the Alexandria database"}, "values": {"magnetic_order": "ferromagnetic", "kind_of_order_is_decided_in_this_method": false, "net_moment_μB_per_formula_unit": 1.0, "magnetisation_T": 0.03, "site_moments_μB": {"Cu": 0.25, "Br2": 0.07}, "spin_polarisation_at_fermi_level_percent": -100, "whole_band_gap_of_the_insulating_spin_eV": 3.83, "list_of_orders": [{"order": "spins opposed in all of the Cu–Cu pairs at 2.97 Å, none at 6.04 Å and all at 6.75 Å", "energy_meV_per_magnetic_atom": -1.2}, {"order": "spins opposed in all of the Cu–Cu pairs at 2.97 Å, all at 6.04 Å and none at 6.75 Å", "energy_meV_per_magnetic_atom": -1.2}, {"order": "spins opposed in all of the Cu–Cu pairs at 2.97 Å, all at 6.04 Å and all at 6.75 Å", "energy_meV_per_magnetic_atom": -1.0}, {"order": "spins opposed in none of the Cu–Cu pairs at 2.97 Å, none at 6.04 Å and all at 6.75 Å", "energy_meV_per_magnetic_atom": -0.3}, {"order": "parallel spins", "energy_meV_per_magnetic_atom": 0}]}, "ground_state": {"method": "r²SCAN+U+rVV10", "program": "dft", "energy_above_hull_meV_per_atom": 64}, "notes_on_the_results": {"notes": ["By their coarse meshes of k-points, the list's energies can be several meV off.", "The polarisation is averaged over about 0.1 eV, and is negative since it favours the minority spin.", "The crystal's relaxation moved far from the starting structure.", "The magnetic order is undecided, since the lowest states are too close to rank with confidence. One of them has opposed spins and no net moment, and the values are for another.", "No state is clearly lower than this one, of those found from 19 collinear starts. The list's distances and energies, per Cu, are from rougher runs with fewer k-points, on the structure relaxed from parallel spins. With the full k-points, and relaxed only where that promised a gain, the best other state lies 0.2 meV per Cu lower. That is so slight that parallel spins are shown by convention. The list leaves out further states, from −0.3 up.", "The electrons with a U may settle in several states, and this is the lowest that a search found in this cell.", "The ground state's Fermi level lies about 0.3 eV below a gap of about 3.1 eV, with 1 hole between them for every 11 atoms. It is a half-metal, with its gap in the majority spin.", "The crystal comes out as a metal with its U, which suits insulators: a U favours moments, and an order of charges or orbitals that would open a gap can be missed."]}}